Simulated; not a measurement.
{"film": "amorphous Ga–Zn oxide (Ga:Zn = 5:1)", "defect": "one F in place of an O", "series": "F atoms in place of O in amorphous Ga–Zn oxide (Ga:Zn = 5:1), from site to site", "method": "Plane-wave PAW DFT in our DFT code, at the one k-point (¼, ¼, ¼) and at the film's own fixed lattice. r²SCAN found the structures, with the middle of a smooth cutoff at 330 eV in the searches and then at 540 eV. HSE06, DD-PBE0 and HISS are single points at those structures, at 510 eV. DD-PBE0 has 1/ε∞ = 0.309 of exact exchange, by the film's calculated ε∞, and HISS is a double range-separated hybrid. An even number of electrons was relaxed without spin, and then tested for a lower magnetic state in r²SCAN, but not in the hybrids. \"HSE06, relaxed\" is no single point, but has each structure converged again in HSE06. At each charge DFT relaxed starting structures about the site. Where a first round of those gave a form of the wanted sort, with an even number of electrons, a learned potential proposed more. The lowest form of that sort was taken, which needn't be the lowest in the cell. Where hops were searched, it then settled, step by step, into any lower minimum that it reaches with its charge kept, either over less than 0.2 eV or, if that minimum is no hop away, by a way no higher than its lowest hop. The film wasn't annealed about it. At +1 it's the ion F⁻ at the chosen O's site, or within 2.5 Å of it. At −1, r²SCAN searched for a form that traps two further electrons on metals, of which one lies within 4.2 Å of that site or of the ion. Where there is none, or the level (+1/−1) lies over the conduction edge, it's a shallow donor as far as this search shows, and any such trap is at most metastable. Its starts had the ion at or beside its site, so that form and level are for an ion that has had no time to diffuse away. Parting into a neutral vacancy and a distant ion is often lower, and is estimated apart, where both were calculated. That adds the vacancy's formation energy to that of the added ion that is its cell's lowest in r²SCAN, with no interaction or barrier. Charge 0 wasn't searched, since all three traps of one electron that we tested gave it to the band in a larger cell. A formation energy has the Fermi level at the same method's conduction edge, counts F from ½F₂ and O from ½O₂ at rest, and has Kumagai and Oba's correction for a charge's images. A level (q/q′) is the Fermi level at which those charges' lowest forms tie. Unless they say otherwise, levels are counted from the same method's conduction edge in the perfect cell, with its atoms at rest, so a positive one is in the band. The valence edge is that cell's highest filled level, and a level under it means that the holes would rather be in the band. Two charges' forms may lie at different places, and what is calculated from both then includes the energy of that move. The edges are from a 2×2×2 mesh through Γ. Electrons that spread over more than a quarter of the atoms are the band's, and give no value. Atoms' charges and spins, lengths and harmonic wavenumbers are r²SCAN's, the last with all but the defect's own atoms held. A free energy adds the ideal gases, those atoms' modes and an O₂'s spin states, less the chosen O's three modes for each O of the film that those atoms include or replace, and no other change in the film's vibrations or edges. To see whether the glass itself had relaxed, each of r²SCAN's forms was undone and relaxed, which can miss a gain. A form one hop away wasn't, and may include one. It's the end of a hop that was recorded, and others may end lower. In, Ga and Zn count as bonded to O, F or N within 2.65, 2.35 and 2.5 Å, and to Cl within 0.35 more. Two anions are bonded within 2.1 Å, or 2.3 with Cl. A metal's count of O leaves out an added O₂. Its bond to O is broken or made if it passes that length by 0.15 Å on both sides. Coordinates are in Å from the middle of the defect's anions, or from the O that has most of a lone hole, as are a form's distances to the chosen site and to other forms. The film's change leaves out any atom that is added or taken out, with its bonds.", "film's_making": "The film is modelled by 8 cubic, periodic and stoichiometric cells of 174 atoms, with no surface and no hydrogen of their own. A learned potential cooled each from a melt, at 10 K/ps from 1,900 to 700 K, at no pressure. r²SCAN relaxed the cells to zero pressure, though a cube keeps a shear stress of about 1 GPa, and aged them: it put a vacancy (neutral, and +2) or a proton at each O, or a hydride beside each metal atom, relaxed, undid that and relaxed again, and kept any form that was over 0.04 eV lower with no O–O or metal–metal bond. A wider search can still find lower ones. A sputtered or ALD film isn't made so, and its structure may differ.", "known_errors": "At 30 sites of ten such defects in three compositions, r²SCAN's search was repeated with up to twice the starts and other random shakes. Of their 55 forms, 51 kept their energy within 0.05 eV. The other four differed by 0.3 to 0.5 eV (20 to 35% of r²SCAN's mean gap), two each way, so a search can miss a lower form. The two that fell were among the five traps beside F or Cl, so the level (+1/−1) may well be too high, there by 0.15 eV. In cells four times as large, relaxed again in r²SCAN at the lower cutoff and with no new search, 55 formation energies moved by 0.13 eV, and 39 levels by 0.12 (root mean squares; both about 9% of that gap). Those of charged added O, of two holes and of two trapped electrons moved by up to 0.5. At the same structures, 16 r²SCAN levels differed in VASP by 0.04 eV, and 47 formation energies by 0.08 (root mean squares; 3 and 6% of that gap). From each method's conduction edge, 27 two-electron levels of added O, and of N, F or Cl in an O's place, lay on average 0.60 eV higher in r²SCAN than in the RPA with G₀W₀'s edge, and 0.42 higher in HSE06 (20 and 14% of G₀W₀'s gap). DD-PBE0's and HISS's differed from the RPA's by 2 and 4% of it (root mean squares).", "lab_check": "No energy or level of this defect in an amorphous film was compared with a measurement, so those and their trends with composition are unchecked. In crystals, the enthalpies of making ZnF₂ and GaF₃ from their metals' oxides and F₂, with O₂ given off, were compared with measured ones, at 298 K and with r²SCAN's harmonic modes. HSE06's were 2.5% off (0.05 eV for each F; a root mean square), within our bar of 0.2 eV, r²SCAN's and DD-PBE0's 3%, and HISS's 6%. In crystalline In₂O₃ and ZnO, r²SCAN's search found no form that traps further electrons. That agrees with measured films of In₂O₃ and (Mg,Zn)O, in which F is a shallow donor, though most of their F gives no carrier. HSE06's gap of amorphous InGaZnO₄ is 21% under measured ones, and DD-PBE0's and HISS's are 8 to 9% over.", "cell": {"atoms": "Ga60 Zn12 O102", "side_Å": 12.83, "film's_density_g/cm³": 5.2}, "site": "cell 3, site 145 (Ga3), an O that was chosen at random, apart from its cell's others", "that_O_in_the_perfect_film": {"its_metals_(and_how_many_O_each_has)": "Ga at 1.82 Å (4 O), Ga at 1.84 Å (4 O), Ga at 1.95 Å (5 O)", "Bader_charge_e": -1.33, "electron's_potential_energy_over_the_mean_at_O_eV": -0.14, "atoms_within_3.5_Å_of_it_xyz": "O 0.00 0.00 0.00; Ga -0.02 -0.98 -1.53; Ga -0.96 0.60 1.45; Ga 1.69 0.85 -0.47; O 1.86 -0.71 -1.66; O 0.76 2.20 -1.47; O 1.87 1.64 1.27; O -1.10 2.40 1.07; O 0.13 0.02 2.87; O -0.90 -0.13 -2.84; O 2.56 -0.96 1.37; O -2.64 -0.12 1.61; Ga 1.95 0.25 2.50; O -0.30 -2.81 -1.53; O -1.16 -2.79 1.35; Ga -0.49 3.37 -0.53"}, "cell's_gap_eV": {"r²SCAN": 2.12, "HSE06": 3.35, "DD-PBE0": 4.66, "HISS": 4.3, "HSE06, relaxed": 3.4}, "calculated_static_permittivity_in_the_correction": 11.0, "charges": [{"charge": "+1", "starting_structures": "26", "it_is": "a fluoride ion", "its_anions": [{"atom": "F", "its_metals_(and_how_many_O_each_has)": "Ga at 1.92 Å (3 O), Ga at 1.95 Å (4 O)", "Bader_charge_e": -0.78}], "from_the_chosen_site_Å": 0.18, "film's_change": {"furthest_move": "Ga by 1.63 Å", "move_over_0.5_Å": "4 Ga, 2 Zn and 9 O", "bonds_broken": "5 Ga–O and 3 Zn–O", "bonds_made": "7 Ga–O and 2 Zn–O"}, "atoms_within_3.5_Å_xyz": "F 0.00 0.00 0.00; Ga -0.85 0.79 1.53; Ga 1.61 0.81 -0.76; O 1.71 1.61 0.98; O 1.74 -0.74 -1.87; O -2.37 -0.12 1.35; O 0.55 2.03 -1.77; O -1.06 2.49 0.92; Ga 0.06 -1.38 -2.53; O 2.40 -1.05 1.28; O -1.51 -0.48 -2.50; O 0.20 0.36 2.99; Ga 1.95 0.33 2.31; Zn -1.46 1.39 -2.53; O -1.08 -2.88 1.33; O -0.23 -3.02 -1.72", "its_own_atoms'_wavenumbers_cm⁻¹": [438, 350, 195], "formation_energy_eV": {"r²SCAN": -0.6, "HSE06": -0.32, "DD-PBE0": 0.25, "HISS": 0.18, "HSE06, relaxed": -0.3}, "of_which_the_images'_correction_in_r²SCAN_eV": 0.06, "to_add_for_a_free_energy_eV": {"against": "1 bar of F₂ and 0.2 bar of O₂"}}, {"charge": "−1", "starting_structures": "45, of which 10 shared their charge with a band, or had no bond to hold it", "it_is": "a fluoride ion, with two electrons trapped near it", "its_anions": [{"atom": "F", "its_metals_(and_how_many_O_each_has)": "Ga at 1.99 Å (3 O), Zn at 2.21 Å (4 O)", "Bader_charge_e": -0.82}], "trapped_electrons": {"of_the_highest_filled_level": "Ga with 3 O has 21% (and gains 0.64 e), Ga with 3 O has 20% (and gains 0.52 e)", "closest_of_those_metals": "Ga–Ga at 2.58 Å, against 3.50 in the perfect film"}, "from_the_chosen_site_Å": 2.91, "film's_change": {"furthest_move": "O by 0.74 Å", "move_over_0.5_Å": "1 O and 1 Ga", "bonds_broken": "1 Zn–O"}, "atoms_within_3.5_Å_xyz": "F 0.00 0.00 0.00; Ga 1.95 0.36 -0.06; Zn -1.51 0.95 1.30; Zn -1.71 0.85 -1.73; O -1.61 -0.97 1.88; O 2.16 -1.56 -0.33; O 1.74 1.11 -1.75; O -1.78 2.11 -0.19; Ga 1.05 -2.48 0.86; O -0.54 -2.80 -0.01; O -0.12 1.05 2.75; Ga -2.24 -1.90 0.18; O -0.72 -0.54 -2.81; O -2.90 -0.41 -0.74; Ga 1.60 1.57 2.19; O 1.23 -1.68 2.50; Ga 0.93 0.21 -3.15; Ga -0.12 -0.76 3.29", "its_own_atoms'_wavenumbers_cm⁻¹": [349, 234, 191], "trapped_electrons'_Kohn–Sham_level_from_the_conduction_edge_eV": {"r²SCAN": -1.67, "HSE06": -2.46, "DD-PBE0": -3.63, "HISS": -3.15, "HSE06, relaxed": -2.44}, "formation_energy_eV": {"r²SCAN": 0.47, "HSE06": 0.29, "DD-PBE0": -0.21, "HISS": 0.04, "HSE06, relaxed": 0.27}, "of_which_the_images'_correction_in_r²SCAN_eV": 0.14, "to_add_for_a_free_energy_eV": {"against": "1 bar of F₂ and 0.2 bar of O₂"}}], "between_the_charges'_forms_in_r²SCAN_Å": {"+1 and −1": 2.8}, "levels_from_the_conduction_edge_eV": {"(+1/−1)": {"r²SCAN": 0.54, "HSE06": 0.3, "DD-PBE0": -0.23, "HISS": -0.07, "HSE06, relaxed": 0.29}}, "stablest_of_these_charges_at_the_conduction_edge,_before_any_hop": {"r²SCAN": "+1", "HSE06": "+1", "DD-PBE0": "−1", "HISS": "−1", "HSE06, relaxed": "+1"}, "those_methods_agree_on_it": false, "repeats": [{"method": "Exact exchange with RPA correlation in our DFT code, on r²SCAN's orbitals, with a screening cutoff of 200 eV and at the same k-point and structures. The program warns of so coarse a mesh, but in one InGaZnO₄ cell a 2×2×2 one moved a level and two barriers of vacancies or H by under 0.01 eV (about 1% of a barrier). The gap and the edge are G₀W₀'s, on r²SCAN, with a 2×2×2 mesh and a screening cutoff of 100 eV, and the images' correction is r²SCAN's.", "cell's_gap_eV": 4.16, "level_(+1/−1)_from_the_conduction_edge_eV": -0.18}], "notes": ["At charge +1, this is the form into which it settled while its hops were searched, 0.77 eV under the first search's lowest in r²SCAN. ", "At charge −1 the ion lies 2.9 Å from its site, so that form may be better seen as an added ion near a neutral vacancy.", "At charge +1, the film doesn't go back once the defect is undone, but in r²SCAN stays 0.48 eV over where it began.", "In r²SCAN, HSE06 and relaxed HSE06 it's a shallow donor here, unless the ion can leave its site behind, and this form at −1 is at most metastable."], "note_on_the_runs": "A run of rough relaxations has up to four, with the time of all and the steps of the longest.", "run_times": ["rough r²SCAN relaxations of a search, in our DFT code, 32 runs (174 atoms): 55 to 2,292 s each on 4 vCPUs (AMD EPYC, Intel Xeon).", "relaxations with a learned potential, and not DFT (174 atoms): 4 s on one shared H100.", "r²SCAN relaxation and single point, in our DFT code, 5 runs (174 atoms): 183 to 529 s each on 8 vCPUs (AMD EPYC, Intel Xeon).", "single points in HSE06, DD-PBE0, HISS, with the search for lower states, in our DFT code, 4 runs (174 atoms): 43 to 65 s each on one H100.", "HSE06 relaxation and single point, in our DFT code, 4 runs (174 atoms): 24 to 42 s each on one H100.", "r²SCAN force constants by finite differences, in our DFT code, 4 runs (174 atoms): 336 to 600 s each on 8 vCPUs (AMD EPYC, AMD EPYC 9755, Intel Xeon).", "the molecule F₂ in each method, with its modes, in our DFT code (2 atoms): 155 s on 8 vCPUs (AMD EPYC).", "the molecule O₂ in each method, in our DFT code (2 atoms): 44 s on one H200.", "single point with r²SCAN, then GW, in our DFT code (174 atoms): 47 s on one H100.", "single point with r²SCAN, then the RPA, in our DFT code, 3 runs (174 atoms): 88 to 98 s each on one H100.", "single points in r²SCAN, HSE06, DD-PBE0, HISS, with the search for lower states, in our DFT code (174 atoms): 124 s on one H100.", "single points in HSE06, with the search for lower states, in our DFT code (174 atoms): 39 s on one H100."]}